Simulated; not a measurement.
{"material": "amorphous B₀.₈La₀.₂O₁.₅ on GaN", "family": "amorphous insulators on GaN and silicon carbide", "design": {"channel": "GaN", "host": "B", "guest": "La", "share": 0.2, "nitrogen": 0}, "what": "one periodic stack of amorphous B₀.₈La₀.₂O₁.₅ and GaN(0001), with two interfaces", "formula": "Ga120La10B40H18N120O84", "method": "Quenched from the melt with the learned potential PET-MAD, and partly relaxed in r²SCAN with the channel's inner planes held. The barriers use this stack's line-up, HSE06 edges for the channel, and dielectric-dependent PBE0 edges for the vibrating glass. The channel is two mirrored halves, whose backs are capped with hydrogen and face each other across a gap.", "check_against_measurements": {"summary": "Barriers for holes were compared with 18 photoemission values from three groups, mostly of simple oxides on GaN. A change of insulator within one group's values was 0.63 eV off, against 1.03 eV for predicting no change, but among the metal oxides alone it was hardly better than predicting no change. Barriers for electrons failed the same check (1.6 eV off, no better than no change), and oxynitrides, the interface's own dipole and the other properties are unchecked.", "properties": {"barrier for holes": {"bar": "missed, with an error in a change of 0.63 eV, where 0.5 was allowed and predicting no change gives 1.03", "least_change_taken_as_resolved": "0.65 eV"}}, "failed": {"barrier for electrons": "an error in a change of 1.63 eV, against a bar of 0.50 and 1.60 for predicting no change"}}, "known_limit": "Against 12 measured cases on GaN and SiC, ten of this method's conduction edges were within about 0.8 eV, as often high as low. MgO's was about 3 eV too low, and that of an oxide of Al and Ti 1.5 eV too high. So a change in the barrier for electrons between insulators was no better than predicting none.", "caveats": ["By our own rule, a cell is partly crystallised if its cations' strongest Bragg peak is over half a perfect crystal's. Glassy ones have 0.15 to 0.4 of it, and some lie between.", "The hybrid's gaps of these glasses can miss those of real films by about 2 eV either way. Silica's is 9.9 eV against a measured 8.9 (Afanas'ev and Stesmans, 2000), and MgO's barriers on GaN are 2.3 eV for holes and 0.1 for electrons, against a measured 1.2 and 2.8 (Supardan and colleagues, 2019)."], "quench_ps": 14.1, "partly_crystallised": false, "strongest_bragg_peak_of_the_cations": 0.247, "barriers_ev": {"electrons": 4.119, "holes": 0.809}, "r2scan_gap_at_one_k_point_ev": 1.606, "largest_force_left_ev_angstrom": 0.187, "structure_from_learned_potential": {"lattice_angstrom": [[9.567, 5.524, 0.0], [-9.567, 5.524, 0.0], [0.0, 0.0, 46.857]], "sites_fractional": [["Ga", 0.9952, 0.4994, 0.5987], ["Ga", 0.1651, 0.8334, 0.5923], ["Ga", 0.9984, 0.0038, 0.5993], ["Ga", 0.166, 0.3302, 0.5966], ["Ga", 0.3331, 0.664, 0.5984], ["Ga", 0.33, 0.1692, 0.5993], ["Ga", 0.5, 0.4985, 0.5969], ["Ga", 0.6681, 0.8294, 0.6], ["Ga", 0.5043, 0.0121, 0.6007], ["Ga", 0.6662, 0.3323, 0.5972], ["Ga", 0.8301, 0.6603, 0.5984], ["Ga", 0.8303, 0.1636, 0.6], ["N", 0.1673, 0.6665, 0.5855], ["N", 0.3312, 0.0015, 0.5856], ["N", 0.1646, 0.1653, 0.5838], ["N", 0.3324, 0.4995, 0.5835], ["N", 0.4997, 0.8373, 0.5882], ["N", 0.4972, 0.3311, 0.5846], ["N", 0.6669, 0.6642, 0.5846], ["N", 0.8295, 0.997, 0.5852], ["N", 0.6688, 0.1675, 0.5841], ["N", 0.8313, 0.4976, 0.5835], ["N", 0.9968, 0.8328, 0.5862], ["N", 0.9993, 0.3333, 0.5866], ["Ga", 0.1667, 0.665, 0.5427], ["Ga", 0.3351, 0.0022, 0.543], ["Ga", 0.1666, 0.1663, 0.5429], ["Ga", 0.3334, 0.4997, 0.5425], ["Ga", 0.5008, 0.8348, 0.5445], ["Ga", 0.4997, 0.3331, 0.5431], ["Ga", 0.6667, 0.6665, 0.5431], ["Ga", 0.8325, 0.9998, 0.5438], ["Ga", 0.6674, 0.1668, 0.5432], ["Ga", 0.8326, 0.4993, 0.5427], ["Ga", 0.9979, 0.8336, 0.543], ["Ga", 0.9992, 0.3326, 0.5438], ["N", 0.0, 0.5, 0.5297], ["N", 0.1667, 0.8333, 0.5297], ["N", 0.0, 0.0, 0.5297], ["N", 0.1667, 0.3333, 0.5297], ["N", 0.3333, 0.6667, 0.5297], ["N", 0.3333, 0.1667, 0.5297], ["N", 0.5, 0.5, 0.5297], ["N", 0.6667, 0.8333, 0.5297], ["N", 0.5, 0.0, 0.5297], ["N", 0.6667, 0.3333, 0.5297], ["N", 0.8333, 0.6667, 0.5297], ["N", 0.8333, 0.1667, 0.5297], ["Ga", 0.0, 0.5, 0.4879], ["Ga", 0.1667, 0.8333, 0.4879], ["Ga", 0.0, 0.0, 0.4879], ["Ga", 0.1667, 0.3333, 0.4879], ["Ga", 0.3333, 0.6667, 0.4879], ["Ga", 0.3333, 0.1667, 0.4879], ["Ga", 0.5, 0.5, 0.4879], ["Ga", 0.6667, 0.8333, 0.4879], ["Ga", 0.5, 0.0, 0.4879], ["Ga", 0.6667, 0.3333, 0.4879], ["Ga", 0.8333, 0.6667, 0.4879], ["Ga", 0.8333, 0.1667, 0.4879], ["N", 0.1667, 0.6667, 0.4743], ["N", 0.3333, 1.0, 0.4743], ["N", 0.1667, 0.1667, 0.4743], ["N", 0.3333, 0.5, 0.4743], ["N", 0.5, 0.8333, 0.4743], ["N", 0.5, 0.3333, 0.4743], ["N", 0.6667, 0.6667, 0.4743], ["N", 0.8333, 1.0, 0.4743], ["N", 0.6667, 0.1667, 0.4743], ["N", 0.8333, 0.5, 0.4743], ["N", 0.0, 0.8333, 0.4743], ["N", 1.0, 0.3333, 0.4743], ["Ga", 0.1667, 0.6667, 0.4325], ["Ga", 0.3333, 1.0, 0.4325], ["Ga", 0.1667, 0.1667, 0.4325], ["Ga", 0.3333, 0.5, 0.4325], ["Ga", 0.5, 0.8333, 0.4325], ["Ga", 0.5, 0.3333, 0.4325], ["Ga", 0.6667, 0.6667, 0.4325], ["Ga", 0.8333, 1.0, 0.4325], ["Ga", 0.6667, 0.1667, 0.4325], ["Ga", 0.8333, 0.5, 0.4325], ["Ga", 0.0, 0.8333, 0.4325], ["Ga", 1.0, 0.3333, 0.4325], ["N", 0.0, 0.5, 0.4189], ["N", 0.1667, 0.8333, 0.4189], ["N", 0.0, 0.0, 0.4189], ["N", 0.1667, 0.3333, 0.4189], ["N", 0.3333, 0.6667, 0.4189], ["N", 0.3333, 0.1667, 0.4189], ["N", 0.5, 0.5, 0.4189], ["N", 0.6667, 0.8333, 0.4189], ["N", 0.5, 0.0, 0.4189], ["N", 0.6667, 0.3333, 0.4189], ["N", 0.8333, 0.6667, 0.4189], ["N", 0.8333, 0.1667, 0.4189], ["Ga", 0.0, 0.5, 0.3771], ["Ga", 0.1667, 0.8333, 0.3771], ["Ga", 0.0, 0.0, 0.3771], ["Ga", 0.1667, 0.3333, 0.3771], ["Ga", 0.3333, 0.6667, 0.3771], ["Ga", 0.3333, 0.1667, 0.3771], ["Ga", 0.5, 0.5, 0.3771], ["Ga", 0.6667, 0.8333, 0.3771], ["Ga", 0.5, 0.0, 0.3771], ["Ga", 0.6667, 0.3333, 0.3771], ["Ga", 0.8333, 0.6667, 0.3771], ["Ga", 0.8333, 0.1667, 0.3771], ["N", 0.1667, 0.6667, 0.3634], ["N", 0.3333, 1.0, 0.3634], ["N", 0.1667, 0.1667, 0.3634], ["N", 0.3333, 0.5, 0.3634], ["N", 0.5, 0.8333, 0.3634], ["N", 0.5, 0.3333, 0.3634], ["N", 0.6667, 0.6667, 0.3634], ["N", 0.8333, 1.0, 0.3634], ["N", 0.6667, 0.1667, 0.3634], ["N", 0.8333, 0.5, 0.3634], ["N", 0.0, 0.8333, 0.3634], ["N", 1.0, 0.3333, 0.3634], ["H", 0.3333, 1.0, 0.3417], ["H", 0.1667, 0.1667, 0.3417], ["H", 0.3333, 0.5, 0.3417], ["H", 0.5, 0.8333, 0.3417], ["H", 0.6667, 0.6667, 0.3417], ["H", 0.6667, 0.1667, 0.3417], ["H", 0.8333, 0.5, 0.3417], ["H", 0.0, 0.8333, 0.3417], ["H", 1.0, 0.3333, 0.3417], ["Ga", 0.994, 0.4922, 0.0082], ["Ga", 0.166, 0.827, 0.002], ["Ga", 0.0021, 0.9998, 0.9977], ["Ga", 0.1649, 0.3303, 0.0004], ["Ga", 0.3316, 0.6688, 0.0004], ["Ga", 0.3281, 0.1633, 0.9974], ["Ga", 0.4978, 0.4993, 0.0], ["Ga", 0.6634, 0.8274, 0.0007], ["Ga", 0.5073, 0.9955, 0.998], ["Ga", 0.6582, 0.3227, 0.0004], ["Ga", 0.8224, 0.656, 0.9984], ["Ga", 0.8305, 0.1669, 0.0019], ["N", 0.1599, 0.6609, 0.0152], ["N", 0.3351, 0.9958, 0.0107], ["N", 0.1646, 0.1641, 0.0137], ["N", 0.331, 0.5009, 0.0127], ["N", 0.498, 0.8286, 0.0146], ["N", 0.4931, 0.3283, 0.0132], ["N", 0.6653, 0.664, 0.0144], ["N", 0.835, 0.9987, 0.0125], ["N", 0.6639, 0.1622, 0.0152], ["N", 0.8267, 0.4922, 0.0137], ["N", 0.9955, 0.8257, 0.0109], ["N", 0.0014, 0.3307, 0.0157], ["Ga", 0.1676, 0.6672, 0.057], ["Ga", 0.3355, 0.0011, 0.0545], ["Ga", 0.1667, 0.166, 0.0551], ["Ga", 0.3336, 0.5005, 0.055], ["Ga", 0.5004, 0.8335, 0.0556], ["Ga", 0.4984, 0.3324, 0.0549], ["Ga", 0.6662, 0.6666, 0.0556], ["Ga", 0.834, 0.9996, 0.0548], ["Ga", 0.6661, 0.1658, 0.0559], ["Ga", 0.8303, 0.499, 0.0561], ["Ga", 0.9985, 0.8325, 0.0546], ["Ga", 0.0006, 0.3313, 0.0571], ["N", 0.0, 0.5, 0.0691], ["N", 0.1667, 0.8333, 0.0691], ["N", 0.0, 0.0, 0.0691], ["N", 0.1667, 0.3333, 0.0691], ["N", 0.3333, 0.6667, 0.0691], ["N", 0.3333, 0.1667, 0.0691], ["N", 0.5, 0.5, 0.0691], ["N", 0.6667, 0.8333, 0.0691], ["N", 0.5, 0.0, 0.0691], ["N", 0.6667, 0.3333, 0.0691], ["N", 0.8333, 0.6667, 0.0691], ["N", 0.8333, 0.1667, 0.0691], ["Ga", 0.0, 0.5, 0.1109], ["Ga", 0.1667, 0.8333, 0.1109], ["Ga", 0.0, 0.0, 0.1109], ["Ga", 0.1667, 0.3333, 0.1109], ["Ga", 0.3333, 0.6667, 0.1109], ["Ga", 0.3333, 0.1667, 0.1109], ["Ga", 0.5, 0.5, 0.1109], ["Ga", 0.6667, 0.8333, 0.1109], ["Ga", 0.5, 0.0, 0.1109], ["Ga", 0.6667, 0.3333, 0.1109], ["Ga", 0.8333, 0.6667, 0.1109], ["Ga", 0.8333, 0.1667, 0.1109], ["N", 0.1667, 0.6667, 0.1245], ["N", 0.3333, 1.0, 0.1245], ["N", 0.1667, 0.1667, 0.1245], ["N", 0.3333, 0.5, 0.1245], ["N", 0.5, 0.8333, 0.1245], ["N", 0.5, 0.3333, 0.1245], ["N", 0.6667, 0.6667, 0.1245], ["N", 0.8333, 1.0, 0.1245], ["N", 0.6667, 0.1667, 0.1245], ["N", 0.8333, 0.5, 0.1245], ["N", 0.0, 0.8333, 0.1245], ["N", 1.0, 0.3333, 0.1245], ["Ga", 0.1667, 0.6667, 0.1663], ["Ga", 0.3333, 1.0, 0.1663], ["Ga", 0.1667, 0.1667, 0.1663], ["Ga", 0.3333, 0.5, 0.1663], ["Ga", 0.5, 0.8333, 0.1663], ["Ga", 0.5, 0.3333, 0.1663], ["Ga", 0.6667, 0.6667, 0.1663], ["Ga", 0.8333, 1.0, 0.1663], ["Ga", 0.6667, 0.1667, 0.1663], ["Ga", 0.8333, 0.5, 0.1663], ["Ga", 0.0, 0.8333, 0.1663], ["Ga", 1.0, 0.3333, 0.1663], ["N", 0.0, 0.5, 0.1799], ["N", 0.1667, 0.8333, 0.1799], ["N", 0.0, 0.0, 0.1799], ["N", 0.1667, 0.3333, 0.1799], ["N", 0.3333, 0.6667, 0.1799], ["N", 0.3333, 0.1667, 0.1799], ["N", 0.5, 0.5, 0.1799], ["N", 0.6667, 0.8333, 0.1799], ["N", 0.5, 0.0, 0.1799], ["N", 0.6667, 0.3333, 0.1799], ["N", 0.8333, 0.6667, 0.1799], ["N", 0.8333, 0.1667, 0.1799], ["Ga", 0.0, 0.5, 0.2217], ["Ga", 0.1667, 0.8333, 0.2217], ["Ga", 0.0, 0.0, 0.2217], ["Ga", 0.1667, 0.3333, 0.2217], ["Ga", 0.3333, 0.6667, 0.2217], ["Ga", 0.3333, 0.1667, 0.2217], ["Ga", 0.5, 0.5, 0.2217], ["Ga", 0.6667, 0.8333, 0.2217], ["Ga", 0.5, 0.0, 0.2217], ["Ga", 0.6667, 0.3333, 0.2217], ["Ga", 0.8333, 0.6667, 0.2217], ["Ga", 0.8333, 0.1667, 0.2217], ["N", 0.1667, 0.6667, 0.2354], ["N", 0.3333, 1.0, 0.2354], ["N", 0.1667, 0.1667, 0.2354], ["N", 0.3333, 0.5, 0.2354], ["N", 0.5, 0.8333, 0.2354], ["N", 0.5, 0.3333, 0.2354], ["N", 0.6667, 0.6667, 0.2354], ["N", 0.8333, 1.0, 0.2354], ["N", 0.6667, 0.1667, 0.2354], ["N", 0.8333, 0.5, 0.2354], ["N", 0.0, 0.8333, 0.2354], ["N", 1.0, 0.3333, 0.2354], ["H", 0.3333, 1.0, 0.2571], ["H", 0.1667, 0.1667, 0.2571], ["H", 0.3333, 0.5, 0.2571], ["H", 0.5, 0.8333, 0.2571], ["H", 0.6667, 0.6667, 0.2571], ["H", 0.6667, 0.1667, 0.2571], ["H", 0.8333, 0.5, 0.2571], ["H", 0.0, 0.8333, 0.2571], ["H", 1.0, 0.3333, 0.2571], ["B", 0.676, 0.6256, 0.8703], ["O", 0.8611, 0.0278, 0.6737], ["O", 0.6153, 0.4144, 0.9288], ["O", 0.9437, 0.759, 0.9156], ["B", 0.6383, 0.2258, 0.8017], ["B", 0.1607, 0.3705, 0.886], ["B", 0.5501, 0.1329, 0.8902], ["O", 0.5356, 0.7175, 0.6792], ["O", 0.0906, 0.6357, 0.8489], ["B", 0.9753, 0.0173, 0.664], ["O", 0.4805, 0.8425, 0.7261], ["O", 0.2239, 0.374, 0.9127], ["O", 0.9766, 0.2638, 0.7257], ["O", 0.3137, 0.6046, 0.6372], ["O", 0.8, 0.7399, 0.7105], ["La", 0.5571, 0.8429, 0.8454], ["O", 0.2124, 0.7658, 0.7358], ["B", 0.0876, 0.5317, 0.9069], ["B", 0.8976, 0.5643, 0.6491], ["B", 0.1297, 0.3128, 0.9353], ["O", 0.6143, 0.2586, 0.964], ["O", 0.2006, 0.4804, 0.7967], ["O", 0.9324, 0.3305, 0.8368], ["O", 0.2977, 0.0753, 0.8295], ["O", 0.968, 0.7534, 0.8213], ["O", 0.1052, 0.5493, 0.7592], ["O", 0.1882, 0.3092, 0.8646], ["O", 0.0997, 0.7245, 0.9464], ["O", 0.2584, 0.2758, 0.6805], ["B", 0.2022, 0.6859, 0.9463], ["O", 0.5549, 0.002, 0.8893], ["O", 0.4667, 0.5037, 0.6368], ["O", 0.6768, 0.784, 0.6376], ["O", 0.6828, 0.8871, 0.8014], ["La", 0.8987, 0.9355, 0.9037], ["O", 0.6626, 0.084, 0.7267], ["O", 0.312, 0.1899, 0.6377], ["O", 0.3438, 0.7323, 0.7977], ["O", 0.447, 0.6222, 0.7348], ["O", 0.6755, 0.3281, 0.8183], ["B", 0.987, 0.6191, 0.6951], ["O", 0.4458, 0.5943, 0.8067], ["O", 0.1725, 0.3457, 0.9619], ["O", 0.8122, 0.6577, 0.8588], ["O", 0.8687, 0.5383, 0.6786], ["B", 0.2091, 0.651, 0.8534], ["O", 0.8129, 0.158, 0.6385], ["O", 0.778, 0.0373, 0.8729], ["O", 0.1963, 0.5942, 0.9256], ["O", 0.3012, 0.7359, 0.9664], ["B", 0.4896, 0.5197, 0.7391], ["O", 0.5727, 0.9935, 0.9623], ["O", 0.0452, 0.9785, 0.6811], ["O", 0.5418, 0.2183, 0.6776], ["B", 0.0024, 0.6875, 0.9232], ["O", 0.2893, 0.1421, 0.959], ["O", 0.8944, 0.8841, 0.7946], ["O", 0.1608, 0.0898, 0.9156], ["O", 0.4938, 0.077, 0.636], ["O", 0.6627, 0.7385, 0.8759], ["B", 0.8002, 0.8376, 0.7275], ["O", 0.442, 0.9923, 0.7004], ["La", 0.8421, 0.4457, 0.8573], ["La", 0.0876, 0.8977, 0.7214], ["O", 0.5198, 0.5034, 0.9613], ["B", 0.6589, 0.9503, 0.953], ["B", 0.7731, 0.0512, 0.657], ["B", 0.5382, 0.7615, 0.7332], ["O", 0.7697, 0.5866, 0.962], ["B", 0.5641, 0.205, 0.6488], ["O", 0.9573, 0.3516, 0.786], ["O", 0.6822, 0.6698, 0.7957], ["O", 0.5105, 0.4587, 0.7169], ["B", 0.0996, 0.6401, 0.7407], ["La", 0.3066, 0.712, 0.6894], ["O", 0.1021, 0.7254, 0.683], ["B", 0.4379, 0.1106, 0.6923], ["La", 0.8247, 0.0894, 0.7596], ["O", 0.8312, 0.6296, 0.6371], ["O", 0.3188, 0.1104, 0.6994], ["O", 0.9939, 0.2193, 0.9258], ["La", 0.315, 0.9241, 0.7878], ["O", 0.182, 0.1817, 0.7798], ["O", 0.9149, 0.9542, 0.7369], ["O", 0.4528, 0.1395, 0.8697], ["B", 0.542, 0.5852, 0.7899], ["B", 0.7491, 0.8152, 0.7978], ["O", 0.6675, 0.8371, 0.9615], ["O", 0.7077, 0.2199, 0.8827], ["B", 0.5905, 0.2822, 0.9374], ["B", 0.3271, 0.6048, 0.7994], ["B", 0.6382, 0.5098, 0.9516], ["O", 0.967, 0.9113, 0.8561], ["O", 0.2274, 0.2166, 0.7296], ["B", 0.6979, 0.0864, 0.8821], ["O", 0.6023, 0.1224, 0.7854], ["B", 0.9372, 0.2758, 0.8122], ["B", 0.0635, 0.3675, 0.712], ["O", 0.0151, 0.054, 0.6359], ["O", 0.9231, 0.1484, 0.808], ["B", 0.3951, 0.0598, 0.8446], ["O", 0.2235, 0.3555, 0.6373], ["O", 0.8686, 0.2339, 0.9653], ["O", 0.0322, 0.0098, 0.9587], ["O", 0.5069, 0.4956, 0.7672], ["B", 0.2383, 0.1588, 0.7565], ["O", 0.6307, 0.9487, 0.6599], ["O", 0.65, 0.3302, 0.636], ["O", 0.9849, 0.5684, 0.9071], ["B", 0.6141, 0.8155, 0.6597], ["B", 0.2731, 0.206, 0.7033], ["B", 0.9171, 0.7807, 0.8461], ["O", 0.1493, 0.476, 0.6983], ["B", 0.9735, 0.8154, 0.7955], ["B", 0.3397, 0.4962, 0.6387], ["O", 0.0779, 0.4347, 0.8873], ["B", 0.0874, 0.4624, 0.7808], ["O", 0.9841, 0.5285, 0.6365], ["O", 0.9771, 0.5933, 0.7242], ["La", 0.6471, 0.5677, 0.6782], ["B", 0.5426, 0.9857, 0.718], ["La", 0.3933, 0.3, 0.8964], ["O", 0.2879, 0.0681, 0.7551], ["La", 0.1094, 0.131, 0.8257], ["B", 0.8748, 0.1664, 0.9424], ["O", 0.7685, 0.0374, 0.9334], ["O", 0.0606, 0.8254, 0.7751], ["O", 0.6765, 0.8265, 0.7396], ["O", 0.4368, 0.9708, 0.8348], ["O", 0.3274, 0.6668, 0.8595], ["O", 0.5218, 0.181, 0.9168], ["B", 0.1626, 0.0792, 0.9446], ["O", 0.584, 0.4879, 0.8731], ["B", 0.2622, 0.2592, 0.6518]]}, "structure_after_r2scan": {"lattice_angstrom": [[9.567, 5.524, 0.0], [-9.567, 5.524, 0.0], [0.0, 0.0, 46.857]], "sites_fractional": [["Ga", 0.998, 0.5009, 0.5989], ["Ga", 0.168, 0.8352, 0.5928], ["Ga", 0.002, 0.0067, 0.5989], ["Ga", 0.1695, 0.331, 0.5983], ["Ga", 0.3359, 0.6662, 0.599], ["Ga", 0.3335, 0.1719, 0.5995], ["Ga", 0.5039, 0.5014, 0.5975], ["Ga", 0.6714, 0.8328, 0.6004], ["Ga", 0.5077, 0.0148, 0.6012], ["Ga", 0.6695, 0.334, 0.5974], ["Ga", 0.833, 0.662, 0.5992], ["Ga", 0.834, 0.1649, 0.6006], ["N", 0.1702, 0.6684, 0.5854], ["N", 0.3345, 0.0039, 0.5859], ["N", 0.1693, 0.1688, 0.5837], ["N", 0.335, 0.501, 0.5839], ["N", 0.5024, 0.8395, 0.5882], ["N", 0.5009, 0.3342, 0.5846], ["N", 0.6704, 0.6672, 0.5849], ["N", 0.8323, 0.9993, 0.585], ["N", 0.6722, 0.1692, 0.5842], ["N", 0.8343, 0.4999, 0.5836], ["N", 0.9995, 0.8348, 0.5863], ["N", 0.0032, 0.3347, 0.587], ["Ga", 0.1672, 0.6652, 0.543], ["Ga", 0.3356, 0.0026, 0.5433], ["Ga", 0.1673, 0.1673, 0.543], ["Ga", 0.3334, 0.4996, 0.543], ["Ga", 0.5012, 0.8352, 0.5449], ["Ga", 0.5001, 0.3336, 0.5434], ["Ga", 0.6671, 0.6668, 0.5435], ["Ga", 0.8326, 0.0002, 0.5439], ["Ga", 0.6679, 0.167, 0.5435], ["Ga", 0.8329, 0.4996, 0.543], ["Ga", 0.998, 0.8337, 0.5433], ["Ga", 0.9999, 0.3326, 0.5443], ["N", 0.0, 0.5, 0.5297], ["N", 0.1667, 0.8333, 0.5297], ["N", 0.0, 0.0, 0.5297], ["N", 0.1667, 0.3333, 0.5297], ["N", 0.3333, 0.6667, 0.5297], ["N", 0.3333, 0.1667, 0.5297], ["N", 0.5, 0.5, 0.5297], ["N", 0.6667, 0.8333, 0.5297], ["N", 0.5, 0.0, 0.5297], ["N", 0.6667, 0.3333, 0.5297], ["N", 0.8333, 0.6667, 0.5297], ["N", 0.8333, 0.1667, 0.5297], ["Ga", 0.0, 0.5, 0.4879], ["Ga", 0.1667, 0.8333, 0.4879], ["Ga", 0.0, 0.0, 0.4879], ["Ga", 0.1667, 0.3333, 0.4879], ["Ga", 0.3333, 0.6667, 0.4879], ["Ga", 0.3333, 0.1667, 0.4879], ["Ga", 0.5, 0.5, 0.4879], ["Ga", 0.6667, 0.8333, 0.4879], ["Ga", 0.5, 0.0, 0.4879], ["Ga", 0.6667, 0.3333, 0.4879], ["Ga", 0.8333, 0.6667, 0.4879], ["Ga", 0.8333, 0.1667, 0.4879], ["N", 0.1667, 0.6667, 0.4743], ["N", 0.3333, 1.0, 0.4743], ["N", 0.1667, 0.1667, 0.4743], ["N", 0.3333, 0.5, 0.4743], ["N", 0.5, 0.8333, 0.4743], ["N", 0.5, 0.3333, 0.4743], ["N", 0.6667, 0.6667, 0.4743], ["N", 0.8333, 1.0, 0.4743], ["N", 0.6667, 0.1667, 0.4743], ["N", 0.8333, 0.5, 0.4743], ["N", 0.0, 0.8333, 0.4743], ["N", 1.0, 0.3333, 0.4743], ["Ga", 0.1667, 0.6667, 0.4325], ["Ga", 0.3333, 1.0, 0.4325], ["Ga", 0.1667, 0.1667, 0.4325], ["Ga", 0.3333, 0.5, 0.4325], ["Ga", 0.5, 0.8333, 0.4325], ["Ga", 0.5, 0.3333, 0.4325], ["Ga", 0.6667, 0.6667, 0.4325], ["Ga", 0.8333, 1.0, 0.4325], ["Ga", 0.6667, 0.1667, 0.4325], ["Ga", 0.8333, 0.5, 0.4325], ["Ga", 0.0, 0.8333, 0.4325], ["Ga", 1.0, 0.3333, 0.4325], ["N", 0.0, 0.5, 0.4189], ["N", 0.1667, 0.8333, 0.4189], ["N", 0.0, 0.0, 0.4189], ["N", 0.1667, 0.3333, 0.4189], ["N", 0.3333, 0.6667, 0.4189], ["N", 0.3333, 0.1667, 0.4189], ["N", 0.5, 0.5, 0.4189], ["N", 0.6667, 0.8333, 0.4189], ["N", 0.5, 0.0, 0.4189], ["N", 0.6667, 0.3333, 0.4189], ["N", 0.8333, 0.6667, 0.4189], ["N", 0.8333, 0.1667, 0.4189], ["Ga", 0.0, 0.5, 0.3771], ["Ga", 0.1667, 0.8333, 0.3771], ["Ga", 0.0, 0.0, 0.3771], ["Ga", 0.1667, 0.3333, 0.3771], ["Ga", 0.3333, 0.6667, 0.3771], ["Ga", 0.3333, 0.1667, 0.3771], ["Ga", 0.5, 0.5, 0.3771], ["Ga", 0.6667, 0.8333, 0.3771], ["Ga", 0.5, 0.0, 0.3771], ["Ga", 0.6667, 0.3333, 0.3771], ["Ga", 0.8333, 0.6667, 0.3771], ["Ga", 0.8333, 0.1667, 0.3771], ["N", 0.1667, 0.6667, 0.3634], ["N", 0.3333, 1.0, 0.3634], ["N", 0.1667, 0.1667, 0.3634], ["N", 0.3333, 0.5, 0.3634], ["N", 0.5, 0.8333, 0.3634], ["N", 0.5, 0.3333, 0.3634], ["N", 0.6667, 0.6667, 0.3634], ["N", 0.8333, 1.0, 0.3634], ["N", 0.6667, 0.1667, 0.3634], ["N", 0.8333, 0.5, 0.3634], ["N", 0.0, 0.8333, 0.3634], ["N", 1.0, 0.3333, 0.3634], ["H", 0.3333, 1.0, 0.3417], ["H", 0.1667, 0.1667, 0.3417], ["H", 0.3333, 0.5, 0.3417], ["H", 0.5, 0.8333, 0.3417], ["H", 0.6667, 0.6667, 0.3417], ["H", 0.6667, 0.1667, 0.3417], ["H", 0.8333, 0.5, 0.3417], ["H", 0.0, 0.8333, 0.3417], ["H", 1.0, 0.3333, 0.3417], ["Ga", 0.9935, 0.4914, 0.008], ["Ga", 0.1739, 0.827, 0.9992], ["Ga", 0.0052, 0.0023, 0.9966], ["Ga", 0.166, 0.3322, 0.0004], ["Ga", 0.3266, 0.6722, 0.0008], ["Ga", 0.329, 0.1647, 0.9976], ["Ga", 0.4992, 0.5031, 1.0], ["Ga", 0.664, 0.8295, 0.9999], ["Ga", 0.5077, 0.0002, 0.9981], ["Ga", 0.6594, 0.3263, 0.9998], ["Ga", 0.8269, 0.6615, 0.9983], ["Ga", 0.8326, 0.1698, 0.0018], ["N", 0.1579, 0.6593, 0.0165], ["N", 0.3369, 0.9985, 0.0115], ["N", 0.1658, 0.1662, 0.0138], ["N", 0.3321, 0.5052, 0.0125], ["N", 0.4967, 0.8302, 0.014], ["N", 0.4943, 0.3317, 0.0131], ["N", 0.6678, 0.6681, 0.0144], ["N", 0.8363, 0.0003, 0.0122], ["N", 0.6657, 0.1659, 0.015], ["N", 0.8277, 0.4948, 0.0135], ["N", 0.0022, 0.8291, 0.0101], ["N", 0.0027, 0.3314, 0.0162], ["Ga", 0.167, 0.6673, 0.0573], ["Ga", 0.335, 0.0009, 0.0541], ["Ga", 0.1665, 0.166, 0.0549], ["Ga", 0.3336, 0.5011, 0.0548], ["Ga", 0.5002, 0.8337, 0.0552], ["Ga", 0.4983, 0.3325, 0.0547], ["Ga", 0.6667, 0.6673, 0.0554], ["Ga", 0.8345, 0.9998, 0.0544], ["Ga", 0.666, 0.1662, 0.0557], ["Ga", 0.8303, 0.4994, 0.0558], ["Ga", 0.0002, 0.8331, 0.0537], ["Ga", 0.0008, 0.3317, 0.0571], ["N", 0.0, 0.5, 0.0691], ["N", 0.1667, 0.8333, 0.0691], ["N", 0.0, 0.0, 0.0691], ["N", 0.1667, 0.3333, 0.0691], ["N", 0.3333, 0.6667, 0.0691], ["N", 0.3333, 0.1667, 0.0691], ["N", 0.5, 0.5, 0.0691], ["N", 0.6667, 0.8333, 0.0691], ["N", 0.5, 0.0, 0.0691], ["N", 0.6667, 0.3333, 0.0691], ["N", 0.8333, 0.6667, 0.0691], ["N", 0.8333, 0.1667, 0.0691], ["Ga", 0.0, 0.5, 0.1109], ["Ga", 0.1667, 0.8333, 0.1109], ["Ga", 0.0, 0.0, 0.1109], ["Ga", 0.1667, 0.3333, 0.1109], ["Ga", 0.3333, 0.6667, 0.1109], ["Ga", 0.3333, 0.1667, 0.1109], ["Ga", 0.5, 0.5, 0.1109], ["Ga", 0.6667, 0.8333, 0.1109], ["Ga", 0.5, 0.0, 0.1109], ["Ga", 0.6667, 0.3333, 0.1109], ["Ga", 0.8333, 0.6667, 0.1109], ["Ga", 0.8333, 0.1667, 0.1109], ["N", 0.1667, 0.6667, 0.1245], ["N", 0.3333, 1.0, 0.1245], ["N", 0.1667, 0.1667, 0.1245], ["N", 0.3333, 0.5, 0.1245], ["N", 0.5, 0.8333, 0.1245], ["N", 0.5, 0.3333, 0.1245], ["N", 0.6667, 0.6667, 0.1245], ["N", 0.8333, 1.0, 0.1245], ["N", 0.6667, 0.1667, 0.1245], ["N", 0.8333, 0.5, 0.1245], ["N", 0.0, 0.8333, 0.1245], ["N", 1.0, 0.3333, 0.1245], ["Ga", 0.1667, 0.6667, 0.1663], ["Ga", 0.3333, 1.0, 0.1663], ["Ga", 0.1667, 0.1667, 0.1663], ["Ga", 0.3333, 0.5, 0.1663], ["Ga", 0.5, 0.8333, 0.1663], ["Ga", 0.5, 0.3333, 0.1663], ["Ga", 0.6667, 0.6667, 0.1663], ["Ga", 0.8333, 1.0, 0.1663], ["Ga", 0.6667, 0.1667, 0.1663], ["Ga", 0.8333, 0.5, 0.1663], ["Ga", 0.0, 0.8333, 0.1663], ["Ga", 1.0, 0.3333, 0.1663], ["N", 0.0, 0.5, 0.1799], ["N", 0.1667, 0.8333, 0.1799], ["N", 0.0, 0.0, 0.1799], ["N", 0.1667, 0.3333, 0.1799], ["N", 0.3333, 0.6667, 0.1799], ["N", 0.3333, 0.1667, 0.1799], ["N", 0.5, 0.5, 0.1799], ["N", 0.6667, 0.8333, 0.1799], ["N", 0.5, 0.0, 0.1799], ["N", 0.6667, 0.3333, 0.1799], ["N", 0.8333, 0.6667, 0.1799], ["N", 0.8333, 0.1667, 0.1799], ["Ga", 0.0, 0.5, 0.2217], ["Ga", 0.1667, 0.8333, 0.2217], ["Ga", 0.0, 0.0, 0.2217], ["Ga", 0.1667, 0.3333, 0.2217], ["Ga", 0.3333, 0.6667, 0.2217], ["Ga", 0.3333, 0.1667, 0.2217], ["Ga", 0.5, 0.5, 0.2217], ["Ga", 0.6667, 0.8333, 0.2217], ["Ga", 0.5, 0.0, 0.2217], ["Ga", 0.6667, 0.3333, 0.2217], ["Ga", 0.8333, 0.6667, 0.2217], ["Ga", 0.8333, 0.1667, 0.2217], ["N", 0.1667, 0.6667, 0.2354], ["N", 0.3333, 1.0, 0.2354], ["N", 0.1667, 0.1667, 0.2354], ["N", 0.3333, 0.5, 0.2354], ["N", 0.5, 0.8333, 0.2354], ["N", 0.5, 0.3333, 0.2354], ["N", 0.6667, 0.6667, 0.2354], ["N", 0.8333, 1.0, 0.2354], ["N", 0.6667, 0.1667, 0.2354], ["N", 0.8333, 0.5, 0.2354], ["N", 0.0, 0.8333, 0.2354], ["N", 1.0, 0.3333, 0.2354], ["H", 0.3333, 1.0, 0.2571], ["H", 0.1667, 0.1667, 0.2571], ["H", 0.3333, 0.5, 0.2571], ["H", 0.5, 0.8333, 0.2571], ["H", 0.6667, 0.6667, 0.2571], ["H", 0.6667, 0.1667, 0.2571], ["H", 0.8333, 0.5, 0.2571], ["H", 0.0, 0.8333, 0.2571], ["H", 1.0, 0.3333, 0.2571], ["B", 0.7035, 0.6631, 0.8648], ["O", 0.8833, 0.0487, 0.6742], ["O", 0.6174, 0.4323, 0.9282], ["O", 0.9197, 0.7609, 0.91], ["B", 0.5937, 0.2293, 0.7999], ["B", 0.1733, 0.3979, 0.8868], ["B", 0.56, 0.1584, 0.8891], ["O", 0.5503, 0.7226, 0.6802], ["O", 0.0865, 0.6592, 0.8463], ["B", 0.9973, 0.0429, 0.6628], ["O", 0.5092, 0.8617, 0.73], ["O", 0.2308, 0.3948, 0.9136], ["O", 0.9984, 0.2896, 0.7252], ["O", 0.3254, 0.6148, 0.6377], ["O", 0.8239, 0.7562, 0.7074], ["La", 0.5443, 0.8576, 0.8446], ["O", 0.2267, 0.7741, 0.7376], ["B", 0.0846, 0.548, 0.9066], ["B", 0.9074, 0.5694, 0.6496], ["B", 0.1344, 0.3271, 0.9355], ["O", 0.6207, 0.2753, 0.9629], ["O", 0.1962, 0.4923, 0.7983], ["O", 0.9257, 0.3524, 0.8358], ["O", 0.3002, 0.1183, 0.8324], ["O", 0.0218, 0.8397, 0.8168], ["O", 0.0921, 0.5928, 0.7697], ["O", 0.2093, 0.3438, 0.8651], ["O", 0.0819, 0.7468, 0.9423], ["O", 0.3053, 0.3068, 0.681], ["B", 0.1797, 0.7062, 0.9458], ["O", 0.5656, 0.0286, 0.8877], ["O", 0.4796, 0.5155, 0.6371], ["O", 0.6889, 0.802, 0.6381], ["O", 0.6654, 0.8805, 0.8023], ["La", 0.9029, 0.9607, 0.9017], ["O", 0.6881, 0.1046, 0.7335], ["O", 0.3249, 0.1984, 0.6378], ["O", 0.3466, 0.7432, 0.8039], ["O", 0.4755, 0.6428, 0.7382], ["O", 0.6649, 0.3362, 0.8151], ["B", 0.0062, 0.6239, 0.6955], ["O", 0.4352, 0.591, 0.8112], ["O", 0.1771, 0.3534, 0.9623], ["O", 0.8341, 0.7045, 0.8489], ["O", 0.8857, 0.5474, 0.6792], ["B", 0.203, 0.6753, 0.8538], ["O", 0.8115, 0.16, 0.6387], ["O", 0.7949, 0.0704, 0.8743], ["O", 0.1829, 0.6091, 0.9281], ["O", 0.2654, 0.7594, 0.9691], ["B", 0.4959, 0.5257, 0.7425], ["O", 0.5706, 0.0002, 0.9621], ["O", 0.0812, 0.0153, 0.6781], ["O", 0.562, 0.2255, 0.6784], ["B", 0.9873, 0.6996, 0.9187], ["O", 0.2931, 0.1444, 0.9595], ["O", 0.8695, 0.8787, 0.7887], ["O", 0.1728, 0.116, 0.9156], ["O", 0.5009, 0.0774, 0.637], ["O", 0.678, 0.7662, 0.8722], ["B", 0.827, 0.8548, 0.7249], ["O", 0.4688, 0.0157, 0.7067], ["La", 0.8313, 0.4701, 0.8534], ["La", 0.1103, 0.9132, 0.7183], ["O", 0.5248, 0.519, 0.9616], ["B", 0.6603, 0.9609, 0.9528], ["B", 0.7851, 0.0619, 0.6588], ["B", 0.5688, 0.7806, 0.7355], ["O", 0.7748, 0.6, 0.9617], ["B", 0.5748, 0.2072, 0.6495], ["O", 0.958, 0.3589, 0.7856], ["O", 0.6628, 0.663, 0.7936], ["O", 0.5315, 0.4732, 0.7208], ["B", 0.1058, 0.6558, 0.744], ["La", 0.3338, 0.7331, 0.6938], ["O", 0.1216, 0.7309, 0.6834], ["B", 0.4651, 0.1299, 0.6963], ["La", 0.8734, 0.1077, 0.7595], ["O", 0.8378, 0.6325, 0.6377], ["O", 0.351, 0.1386, 0.7043], ["O", 0.9976, 0.2368, 0.926], ["La", 0.2802, 0.9153, 0.7914], ["O", 0.136, 0.1903, 0.7754], ["O", 0.9448, 0.9734, 0.7323], ["O", 0.4671, 0.1712, 0.8687], ["B", 0.521, 0.576, 0.7921], ["B", 0.7278, 0.808, 0.7957], ["O", 0.6665, 0.8455, 0.961], ["O", 0.716, 0.2481, 0.8825], ["B", 0.5934, 0.2998, 0.9366], ["B", 0.3235, 0.613, 0.8035], ["B", 0.643, 0.526, 0.9513], ["O", 0.9864, 0.956, 0.8553], ["O", 0.24, 0.2412, 0.7291], ["B", 0.71, 0.1161, 0.8816], ["O", 0.5223, 0.1179, 0.7861], ["B", 0.9274, 0.2867, 0.8125], ["B", 0.0957, 0.3887, 0.7124], ["O", 0.0215, 0.0753, 0.6339], ["O", 0.9103, 0.1566, 0.8106], ["B", 0.3881, 0.0832, 0.8457], ["O", 0.2378, 0.3645, 0.6383], ["O", 0.8721, 0.2467, 0.9661], ["O", 0.0368, 0.0219, 0.9578], ["O", 0.4704, 0.4786, 0.7704], ["B", 0.2142, 0.1684, 0.7559], ["O", 0.6462, 0.9587, 0.665], ["O", 0.6577, 0.3315, 0.6359], ["O", 0.9807, 0.5823, 0.9041], ["B", 0.6275, 0.8258, 0.6615], ["B", 0.3039, 0.2339, 0.7051], ["B", 0.9465, 0.8353, 0.8415], ["O", 0.1907, 0.4965, 0.7], ["B", 0.9686, 0.8352, 0.7892], ["B", 0.3521, 0.5075, 0.6394], ["O", 0.0866, 0.4561, 0.8874], ["B", 0.0818, 0.4824, 0.7841], ["O", 0.992, 0.5328, 0.6364], ["O", 0.9962, 0.5936, 0.7242], ["La", 0.6574, 0.5713, 0.6807], ["B", 0.5699, 0.0071, 0.724], ["La", 0.4091, 0.3308, 0.8932], ["O", 0.253, 0.0709, 0.7589], ["La", 0.1219, 0.1708, 0.8252], ["B", 0.8786, 0.1811, 0.9427], ["O", 0.7726, 0.0509, 0.9343], ["O", 0.0307, 0.8129, 0.7676], ["O", 0.7087, 0.8443, 0.7387], ["O", 0.4024, 0.974, 0.8375], ["O", 0.3165, 0.6893, 0.8633], ["O", 0.5252, 0.2001, 0.916], ["B", 0.17, 0.0938, 0.9441], ["O", 0.6242, 0.5222, 0.8695], ["B", 0.2868, 0.2758, 0.6526]]}, "definitions": "The barrier for holes is the channel's valence edge less the insulator's, and that for electrons is the insulator's conduction edge less the channel's. By our own rule, the glass's valence edge passes over one filled level for every 20 anions, which in oxides usually puts it 0.2 to 0.7 eV under the highest, and with nitrogen can put it further. Its conduction edge passes over up to as many empty levels that are spread over fewer than ten atoms.", "run_times": ["r²SCAN and HSE06 on the channel's crystal (4 atoms): 11 s on 16 vCPUs (Intel Xeon).", "melt, quench and vibrations of the glass with PET-MAD, 6 runs (125 atoms): 1,100 to 3,054 s each on 4 vCPUs (AMD EPYC, Intel Xeon).", "r²SCAN relaxation of the glass in the DFT code, 6 runs (125 atoms): 341 to 1,145 s each on 16 vCPUs (AMD EPYC, Intel Xeon).", "levels of the glass in the DFT code, once with HSE06 and twice with dielectric-dependent PBE0, 6 runs (125 atoms): 296 to 749 s each on 16 vCPUs (AMD EPYC, Intel Xeon).", "melt and quench of the insulator on the channel with PET-MAD, 10 runs (302 atoms): 849 to 2,115 s each on 16 vCPUs (AMD EPYC, Intel Xeon).", "r²SCAN relaxation of the stack in the DFT code, 10 runs (392 atoms): 367 to 1,324 s each on 16 vCPUs (AMD EPYC, Intel Xeon)."]}